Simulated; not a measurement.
{"formula": "YTi3", "space_group": "P6_3/mmc", "property": "relaxed structure and formation energy", "method": {"name": "r²SCAN", "program": "dft", "known_error": "On alloys and other crystals with few anions or none in our tests, it missed measured formation enthalpies by 0.05 eV per atom and volumes by 1.5% on average. Its competing phases and elements may have used any of our builds. Put on one zero, their energies agreed within 0.13 meV per atom in nine of ten, but about one magnetic run in fifty ended in another state."}, "notes": ["A learned potential took the relaxation's first steps, and DFT finished it. No distortion of lower symmetry was looked for, except any that an order of spins or orbitals brings, so the crystal may be unstable against one.", "The hull is built from a list of measured and predicted phases of these elements, in the same method. Most of those were relaxed by a learned potential and then loosely by DFT, which in a few left the potential's cell as it was.", "In our tests the cohesive energies of 22 transition metals missed by 0.4 eV per atom on average, and a compound carries its elements' errors in proportion.", "The states at the Fermi level are averaged over about 0.1 eV.", "The formation energy is relative to hcp Y (ferromagnetic in r²SCAN, unlike the real metal; the moments lower that metal by about 40 meV per Y atom) and ω-Ti (lower in r²SCAN than its usual form).", "Our list of phases has no other structure of this formula, so none was compared.", "r²SCAN can give a metal moments that are too large, or that the real one lacks, and can choose the wrong order."], "caution": "Some of these results are doubtful; see the notes after them.", "structure": {"cell": {"a": 6.355, "c": 4.801}, "sites": [["Y", "2c", "1/3", "2/3", 0.25], ["Ti", "6h", 0.8492, 0.6984, 0.25]], "relaxed_in": "r²SCAN", "before_relaxation": {"source": "a calculated one from the Open Quantum Materials Database", "space_group": "P6_3/mmc", "cell": {"a": 6.294, "c": 4.789}, "sites": [["Y", "2c", "1/3", "2/3", 0.25], ["Ti", "6h", 0.8491, 0.6982, 0.25]]}}, "values": {"formation_energy_eV_per_atom": 0.199, "energy_above_hull_meV_per_atom": 199, "cohesive_energy_eV_per_atom": 4.34, "band_gap_eV": 0.0, "states_at_fermi_level_per_eV_per_atom": 0.9, "unenhanced_sommerfeld_coefficient_mJ_per_K2_per_mol_of_atoms": 2.13, "density_g_per_cm3": 4.6, "volume_Å3_per_atom": 20.99, "magnetic_order": "antiferromagnetic", "kind_of_order_is_decided_in_this_method": true, "net_moment_μB_per_formula_unit": 0.0, "dimensions_of_bonding": 3, "is_polar": false, "nearest_neighbours_Å": {"Ti–Ti": 2.87, "Y–Ti": 3.13}, "neighbours": {"Y": "12 Ti (6 at 3.13 and 6 at 3.18 Å) [anticuboctahedron]", "Ti": "8 Ti (2 at 2.87, 4 at 2.92 and 2 at 3.48 Å) and 4 Y (2 at 3.13 and 2 at 3.18 Å) [anticuboctahedron]"}, "lowest_mixture_of_other_formulas": [{"formula": "Ti", "share_of_atoms": 0.75}, {"formula": "Y", "share_of_atoms": 0.25}], "energy_above_that_mixture_meV_per_atom": 199}, "notes_on_the_results": {"notes": ["In its magnetic order, a distortion strains the crystal by up to 0.4% and shifts atoms by up to 0.04 Å, which is averaged out in the structure that is given."]}, "run_times": {"relaxation_and_ground_state": ["The learned potential PET-MAD, first guess at the structure, which DFT may not use (8 atoms): 13 s on 4 vCPUs (AMD EPYC).", "r²SCAN single point, 10 runs (8 atoms): from 14 s (80 k-points, spin-polarised) to 73 s (288 k-points, spin-polarised, light settings) on 4 vCPUs (Intel Xeon), summing to 6.8 min.", "r²SCAN single point, 5 runs (spin-polarised): from 8 s (8 atoms, 704 k-points) to 48 s (16 atoms, 352 k-points) on 16 vCPUs, summing to 2.0 min.", "r²SCAN relaxation, 5 runs (spin-polarised): from 6 s (8 atoms, 288 k-points, 4 steps) to 74 s (8 atoms, 704 k-points, 6 steps) on 16 vCPUs, summing to 2.4 min.", "r²SCAN single point with band energies (16 atoms, 352 k-points, bands at 150 k-points, spin-polarised): 30 s on 16 vCPUs (AMD EPYC).", "Together these used 1.8 vCPU-hours."]}}